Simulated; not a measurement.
{"formula": "RbAg5Cl8", "space_group": "P-1", "property": "refractive index and optical absorption", "method": {"name": "r²SCAN+rVV10 by independent particles, moved to HSE06's gap, without excitons, local fields, phonons or spin–orbit coupling", "program": "dft", "known_error": "We have no test on magnets, and in our tests on 54 other crystals with direct gaps over 1.2 eV, it missed the refractive index measured below the gap by 3% on average."}, "notes": ["The onsets share the error of HSE06's gap. We have no test on such magnets, and in our tests on 44 magnetic insulators of 3d metals HSE06 missed the measured gap by 0.7 eV on average.", "Coordinates of k are in the reciprocal axes of the conventional cell.", "The remaining notes are on the crystal's structure and ground state.", "r²SCAN+rVV10 can choose the wrong magnetic order, or give one to a crystal that really has none."], "caution": "Some of these results are doubtful; see the notes after them.", "structure": {"cell": {"a": 4.042, "b": 8.962, "c": 9.667, "alpha": 75.17, "beta": 78.6, "gamma": 86.34}, "sites": [["Rb", "1a", 0, 0, 0], ["Ag", "1e", 0.5, 0.5, 0], ["Ag", "2i", 0.0915, 0.4614, 0.6862], ["Ag", "2i", 0.21, 0.8382, 0.5889], ["Cl", "2i", 0.1298, 0.6736, 0.8457], ["Cl", "2i", 0.2849, -0.0047, 0.3253], ["Cl", "2i", 0.2956, 0.3398, 0.4715], ["Cl", "2i", 0.4638, 0.6948, 0.1508]], "relaxed_in": "r²SCAN+rVV10", "starting_structure": "a calculated one from the Alexandria database"}, "values": {"refractive_index_at_long_wavelengths": 4.18, "electronic_permittivity": 18.9, "refractive_index_at_589_nm": 1.23, "refractive_index_at_589_nm_by_polarisation": {"at 46° from b": 0.65, "at 22° from c": 1.27, "at 33° from a": 1.88}, "birefringence_at_long_wavelengths": 2.806, "birefringence_at_589_nm": 1.23, "abbe_number": null, "onset_of_direct_absorption_at_1_per_μm_eV": 0.57, "onset_above_band_gap_eV": 0.06, "onset_of_direct_absorption_at_10_per_μm_eV": 0.57, "direct_absorption_at_589_nm_per_μm": 14, "efficiency_of_an_ideal_solar_cell_0.5_μm_thick_by_direct_absorption_percent": 14.7}, "ground_state": {"method": "r²SCAN+rVV10", "program": "dft", "energy_above_hull_meV_per_atom": 40, "magnetic_order": "antiferromagnetic"}, "notes_on_the_results": {"notes": ["Every transition is moved up by 0.41 eV, which makes the least direct gap 0.57 eV, as in HSE06. The band gap in HSE06 is 0.51 eV, and without phonons nothing is absorbed between the two.", "The transition across r²SCAN+rVV10's least direct gap, at a point near k = (0.05, 0.39, −0.05), is weak: its Kane energy 2|p|²/m is 0.06 eV, as a mean over polarisations. No transition at that point up to 3.0 eV higher has a mean Kane energy of 1 eV. But absorption is strong just above that gap, so the transition across the least direct gap doesn't describe the edge.", "Up to 8 eV, the mean ε₂, smoothed by 0.1 eV, has peaks of 38 at 0.7 eV, 1.5 at 2.4 eV and 0.71 at 3.6 eV.", "Light of 589 nm lies above the direct gap, so the index there is the real part of a complex one, which we haven't tested and which can change fast with the wavelength. The mean index rises by 0.3170 from 656 to 486 nm, for an Abbe number of 0.8, which doesn't count, since the crystal absorbs at or near those wavelengths.", "The mean indices, the absorption, its onsets and the efficiency are from n and k averaged over the three principal polarisations, whose permittivities are the eigenvalues of the complex tensor. The electronic permittivity is the mean of those eigenvalues in the static limit, and so needn't be the mean index squared. At 589 nm the three polarisations have indices of 0.64, 1.19 and 1.87, and coefficients 4πk/λ of 18, 22 and 2.4 per μm. The principal polarisations aren't all linear here, so their indices differ from those of linear ones, which give the birefringence. Where the polarisations differ much, a real film or powder can be far from their mean, depending on its grains' size and orientation. Strong transitions at lower photon energies push at least one polarisation's ε₁ near or below zero there. Local fields and those transitions' lifetimes would move and weaken that resonance, so the values at this wavelength are only rough.", "Sunlight (AM1.5G) offers 66.5 mA/cm² above the band gap of 0.51 eV, of which a film 500 nm thick on a mirror, with no reflection at its front, absorbs 63.9 by direct transitions. With only the radiative loss of a perfect absorber with that gap, a film's efficiency would be 14.7%. That is as uncertain as the absorption near the edge.", "The shift exceeds the gap that it corrects, so the strength of the absorption near the edge is uncertain. Where that absorption is strong, the index is uncertain too, even at long wavelengths. In a magnet one shift for all transitions is crude, and those within an ion's own shell, which colour many such crystals, are missing.", "The remaining notes are on the crystal's structure and ground state.", "In r²SCAN+rVV10, a gap as narrow as this crystal's is often half the real one, or less."]}, "run_times": {"this_property": ["HSE06 single point with band energies, 2 runs (14 atoms, 20 k-points, spin-polarised): 95 s (bands at 7 k-points) and 2.8 min (bands at 13 k-points) on 16 vCPUs (Intel Xeon).", "PBEsol+U single point (14 atoms, 12 k-points, spin-polarised): 20 s on 4 vCPUs (Intel Xeon).", "HSE06 single point (14 atoms, 20 k-points, spin-polarised): 51 s on 16 vCPUs (Intel Xeon).", "r²SCAN+rVV10 single point with independent-particle optics (14 atoms, 288 k-points, 144-point k-mesh for the optics, 142 bands, k·p interpolation between the k-points, spin-polarised): 4.0 min on 16 vCPUs (Intel Xeon).", "r²SCAN+rVV10 single point with independent-particle optics (14 atoms, 288 k-points, 1 k-point for the optics, 18 empty bands, spin-polarised): 3.2 min on 16 vCPUs (AMD EPYC).", "Together these used 3.3 vCPU-hours."]}}